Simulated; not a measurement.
{"guest": "Ni", "face": "TiSi(210)", "about": "Ni in place of Si, from the face inwards. That bears on whether it gathers at the face of a growing film of TiSi, or is buried in it. The face was cut from the crystal with a = 6.52, b = 3.63, c = 4.99 Å, with Si and Ti outermost.", "method": "Plane-wave PAW DFT in VASP 6.6.1, with its usual datasets at 450 eV. rev-vdW-DF2 made the structures, from the proposals of the learned potential PET-MAD. RPBE, BEEF-vdW and r²SCAN+rVV10 are single points on those, with all lengths scaled to each one's own lattice. The face is an ideal one, in a small cell with no other defect, and energies are electronic unless they say otherwise. The slab is Ti40Si40, 10.6 Å thick with its lowest 24 atoms held, in a cell of 0.97 nm² by 24 Å. Its k-mesh is 2×2 shifted for structures and 3×4 shifted for energies, which are extrapolated from a Gaussian smearing of 0.2 eV, and have a dipole correction. The slab's runs have no spin, and each state was tested for a magnet from one start in rev-vdW-DF2. Against rev-vdW-DF2's, lengths are +1.0% in RPBE, +0.1% in BEEF-vdW, -0.2% in r²SCAN+rVV10. The guest is counted from ferromagnetic solid Ni, and the atom that it replaces from solid Si, which needn't be in equilibrium with this compound.", "search": "One Si atom was replaced in each of 4 of its planes. At each site, PET-MAD relaxed 32 starts up to 1.5 Å off the site, and DFT the lowest one or two that stayed within 2.4 Å of it and left the other atoms on theirs. Any structure in which whole planes of the film had slid was set aside, even if lower, since these values are for the unfaulted film. The guest may be lower between the atoms, on top of the face, or where a neighbour has filled the site, none of which is sought here, and nor is any barrier.", "known_errors": ["Our check against measurements, mostly quoted ones, had only lone atoms in pure metals, with no halogen and only two on a lattice site. It added the interstitials' zero-point energies. For the deepest H's energy against the enthalpy of solution in the bulk, in 14 cases (H), rev-vdW-DF2 was off by a mean 0.11 eV (24% of their mean size), and by 21% in the changes between them, which met our mark. The first figure is 42% in RPBE, 52% in BEEF-vdW and 23% in r²SCAN+rVV10. For the face's state against the deepest, beside the enthalpy of segregation, in 15 cases (C, S, Si and H), rev-vdW-DF2 was off by a mean 0.29 eV (23% of their mean size), and by 56% in the changes between them, which missed our mark. The first figure is 25% in RPBE, 25% in BEEF-vdW and 30% in r²SCAN+rVV10. Those on a lattice site were off by 0.70 eV (50%) and 0.75 eV (79%), against measurements that we had marked beforehand as weak.", "In random samples, the differences between a case's states and tops moved by a mean 0.01 eV (1% of their mean size) and at most 0.10 eV, in 174 cases, with two more k-points each way in rev-vdW-DF2. Lone atoms' formation energies then moved by a mean 0.01 eV (1% of their mean size) and at most 0.14 eV, in 171 cases. The Bader charges' grid wasn't tested.", "Our DFT code, a second code with its own datasets, differed on the energies between states and tops by a mean 0.02 eV (1% of their mean size) and at most 0.14 eV, in 122 cases, and in r²SCAN+rVV10 by a mean 0.02 eV (1% of their mean size) and at most 0.15 eV, in 122 cases. It didn't repeat the formation energies.", "On lattice sites, a larger slab moved those differences in rev-vdW-DF2 by a mean 0.11 eV (13% of their mean size) and at most 0.53 eV, in 18 cases, and the formation energies by a mean 0.09 eV (5% of their mean size) and at most 0.59 eV, in 20 cases.", "Between the atoms, a larger slab moved those differences in rev-vdW-DF2 by a mean 0.08 eV (4% of their mean size) and at most 0.37 eV, in 9 cases, and the formation energies by a mean 0.05 eV (4% of their mean size) and at most 0.20 eV, in 9 cases.", "With three times the starts, on the same potential, 1 of 119 states and 1 of 15 tops were new or over 0.05 eV lower."], "sites": [{"site_under_the_outermost_atoms_Å": 0.0, "the_guest_lies": "in the site", "formation_energy_eV": {"rev-vdW-DF2": 1.73, "RPBE": 1.65, "BEEF-vdW": 1.68, "r²SCAN+rVV10": 2.04, "range": "0.39 eV, 22% of their mean size", "signs": "agree"}, "energy_over_that_at_5.0_Å_eV": {"rev-vdW-DF2": 0.87, "RPBE": 0.87, "BEEF-vdW": 0.77, "r²SCAN+rVV10": 1.1, "range": "0.33 eV, 37% of their mean size", "signs": "agree"}, "in_rev-vdW-DF2": {"move_off_the_site_Å": 0.17, "height_over_the_clean_face's_outermost_atoms_Å": -0.17, "nearest_neighbours_Å": {"Si": [2.32], "Ti": [2.43, 2.5, 2.56, 2.6, 2.74]}, "bader_charge_e": -1.09, "largest_move_of_a_film_atom_Å": 0.08, "it_and_its_neighbours_Å": "Ni 0.00 0.00 -0.17; Si 0.93 2.07 -0.66; Ti 0.07 0.12 -2.59; Ti -2.26 -1.04 -0.41; Ti 0.62 -2.39 -0.84; Ti 2.59 0.05 -0.43; Ti -1.65 2.08 -0.85"}}, {"site_under_the_outermost_atoms_Å": 0.7, "the_guest_lies": "in the site", "formation_energy_eV": {"rev-vdW-DF2": 1.02, "RPBE": 1.01, "BEEF-vdW": 1.06, "r²SCAN+rVV10": 1.18, "range": "0.17 eV, 16% of their mean size", "signs": "agree"}, "energy_over_that_at_5.0_Å_eV": {"rev-vdW-DF2": 0.16, "RPBE": 0.22, "BEEF-vdW": 0.15, "r²SCAN+rVV10": 0.24, "range": "0.09 eV, 47% of their mean size", "signs": "agree"}, "in_rev-vdW-DF2": {"move_off_the_site_Å": 0.23, "height_over_the_clean_face's_outermost_atoms_Å": -0.89, "nearest_neighbours_Å": {"Si": [2.34, 2.35], "Ti": [2.44, 2.51, 2.59, 2.6, 2.61, 2.78]}, "bader_charge_e": -1.18, "largest_move_of_a_film_atom_Å": 0.12, "it_and_its_neighbours_Å": "Ni 0.00 0.00 -0.89; Si 0.26 1.62 -2.56; Si -2.14 0.43 -0.04; Ti 1.60 -1.79 -0.44; Ti -1.46 -2.04 -0.81; Ti 2.30 1.19 -0.83; Ti 0.91 -0.89 -3.16; Ti -0.61 2.50 -0.42; Ti -2.06 0.46 -2.70"}}, {"site_under_the_outermost_atoms_Å": 3.4, "the_guest_lies": "in the site", "formation_energy_eV": {"rev-vdW-DF2": 0.79, "RPBE": 0.74, "BEEF-vdW": 0.86, "r²SCAN+rVV10": 0.87, "range": "0.13 eV, 16% of their mean size", "signs": "agree"}, "energy_over_that_at_5.0_Å_eV": {"rev-vdW-DF2": -0.07, "RPBE": -0.05, "BEEF-vdW": -0.05, "r²SCAN+rVV10": -0.07, "range": "0.02 eV, of values near zero", "signs": "agree"}, "in_rev-vdW-DF2": {"move_off_the_site_Å": 0.06, "height_over_the_clean_face's_outermost_atoms_Å": -3.37, "nearest_neighbours_Å": {"Si": [2.27, 2.28], "Ti": [2.46, 2.55, 2.57, 2.57, 2.58, 2.75, 2.76]}, "bader_charge_e": -1.33, "largest_move_of_a_film_atom_Å": 0.09, "it_and_its_neighbours_Å": "Ni 0.00 0.00 -3.37; Si -0.87 -1.95 -2.59; Si 1.49 -0.80 -4.91; Ti -0.01 -0.04 -0.91; Ti -0.17 1.21 -5.61; Ti -0.57 2.41 -2.69; Ti -2.56 0.03 -3.15; Ti 2.32 1.10 -3.14; Ti 1.72 -2.03 -2.66; Ti -0.81 -1.94 -5.16"}}, {"site_under_the_outermost_atoms_Å": 5.0, "the_guest_lies": "in the site", "formation_energy_eV": {"rev-vdW-DF2": 0.86, "RPBE": 0.79, "BEEF-vdW": 0.91, "r²SCAN+rVV10": 0.94, "range": "0.15 eV, 17% of their mean size", "signs": "agree"}, "in_rev-vdW-DF2": {"move_off_the_site_Å": 0.09, "height_over_the_clean_face's_outermost_atoms_Å": -4.92, "nearest_neighbours_Å": {"Si": [2.27, 2.28], "Ti": [2.55, 2.56, 2.57, 2.59, 2.59, 2.74, 2.75]}, "bader_charge_e": -1.26, "largest_move_of_a_film_atom_Å": 0.08, "it_and_its_neighbours_Å": "Ni 0.00 0.00 -4.92; Si -0.23 -1.68 -3.40; Si 2.08 -0.49 -5.73; Ti 1.48 2.06 -5.14; Ti -0.91 0.83 -2.67; Ti -1.64 1.85 -5.60; Ti 0.07 -0.03 -7.51; Ti -2.28 -1.22 -5.14; Ti 2.01 -0.46 -3.12; Ti 0.60 -2.59 -5.62"}}], "run_times": ["rev-vdW-DF2 single points on a crystal at several volumes in VASP, 3 runs (1 to 8 atoms): 356 to 549 s each on 16 vCPUs (AMD EPYC, Intel Xeon).", "RPBE single points on a crystal at several volumes in VASP, 3 runs (1 to 8 atoms): 23 to 211 s each on 16 vCPUs (AMD EPYC, Intel Xeon).", "BEEF-vdW single points on a crystal at several volumes in VASP, 3 runs (1 to 8 atoms): 380 to 566 s each on 16 vCPUs (AMD EPYC, Intel Xeon).", "r²SCAN+rVV10 single points on a crystal at several volumes in VASP, 3 runs (1 to 8 atoms): 106 to 863 s each on 16 vCPUs (AMD EPYC).", "a search with the learned potential PET-MAD, 5 runs (80 atoms): 34 to 83 s each on 16 vCPUs (AMD EPYC, Intel Xeon).", "rev-vdW-DF2 relaxation of a slab in VASP, with the learned potential PET-MAD choosing the steps, 6 runs (80 atoms): 752 to 2,994 s each on 16 vCPUs (AMD EPYC, Intel Xeon).", "rev-vdW-DF2 single point on a slab in VASP, with Bader's charges by critic2, 5 runs (80 atoms): 3,992 to 5,454 s each on 16 vCPUs (AMD EPYC).", "RPBE, BEEF-vdW and r²SCAN+rVV10 single points on a slab in VASP, 5 runs (80 atoms): 6,242 to 24,579 s each on 16 vCPUs (AMD EPYC, Intel Xeon).", "rev-vdW-DF2 test for spin in VASP, 5 runs (80 atoms): 1,394 to 11,234 s each on 16 vCPUs (AMD EPYC)."]}